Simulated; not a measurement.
{"series": "Ions by the loss of Br from PBrX, in the gas", "what_changes": "the ligand X", "about": "These values are gathered from the members' own records, and the series may have further members that aren't given here. A pair of members is compared in the methods that have both. The methods disagree on it if two put it in opposite orders, each by more than any stated margin, and it's otherwise too close to tell if one is within that margin. Signs are counted likewise. A percentage is null where the mean size is within the margin. Agreement between methods doesn't show that they're right.", "quantities": [{"quantity": "the threshold at 0 K of dissociative attachment, with the electron on what is lost, in eV", "methods_and_checks": ["A threshold is the least energy that an electron has to bring for the parts at rest, with no barrier or resonance calculated, and a negative one means that the step gives out energy. Single points in PySCF, in a triple-zeta basis with diffuse functions (quadruple zeta for CCSD(T)), on ωB97X-D3(BJ) structures, with a shared spin–orbit shift and, unless the value is vertical, zero-point energy. A member may never have been made. Each ion has the lowest form that any start reached. Other isomers weren't searched for, and may lie lower. Thresholds of attachment aren't checked against measurements."], "members": [{"member": "e⁻ + PHBr → PH + Br⁻ (X = H)", "ωB97M-V": -0.5, "PBE0-D3(BJ)": -0.44, "r²SCAN-D4": -0.5, "B2GP-PLYP-D3(BJ)": -0.56, "CCSD(T)": -0.63}, {"member": "e⁻ + PFBr → PF + Br⁻ (X = F)", "ωB97M-V": -0.37, "PBE0-D3(BJ)": -0.32, "r²SCAN-D4": -0.35, "B2GP-PLYP-D3(BJ)": -0.45, "CCSD(T)": -0.51}, {"member": "e⁻ + PBr2 → PBr + Br⁻ (X = Br)", "ωB97M-V": -0.57, "PBE0-D3(BJ)": -0.51, "r²SCAN-D4": -0.55, "B2GP-PLYP-D3(BJ)": -0.61, "CCSD(T)": -0.69}], "agreement": {"margin": 0.05, "all methods": {"on_each_member's_sign": {"agree": 3, "disagree": 0}, "on_each_pair's_order": {"agree": 2, "disagree": 0, "too_close_to_tell": 1}}, "PBE0-D3(BJ) against ωB97M-V": {"on_each_member's_sign": {"agree": 3, "disagree": 0}, "on_each_pair's_order": {"agree": 3, "disagree": 0}, "mean_difference": 0.0567, "mean_absolute_difference_as_percent_of_the_mean_size": 11.8, "mean_absolute_difference_in_changes_between_members_as_percent_of_their_mean_size": 5.0}, "r²SCAN-D4 against ωB97M-V": {"on_each_member's_sign": {"agree": 3, "disagree": 0}, "on_each_pair's_order": {"agree": 2, "disagree": 0, "too_close_to_tell": 1}, "mean_difference": 0.0133, "mean_absolute_difference_as_percent_of_the_mean_size": 2.8, "mean_absolute_difference_in_changes_between_members_as_percent_of_their_mean_size": 10.0}, "B2GP-PLYP-D3(BJ) against ωB97M-V": {"on_each_member's_sign": {"agree": 3, "disagree": 0}, "on_each_pair's_order": {"agree": 2, "disagree": 0, "too_close_to_tell": 1}, "mean_difference": -0.06, "mean_absolute_difference_as_percent_of_the_mean_size": 12.5, "mean_absolute_difference_in_changes_between_members_as_percent_of_their_mean_size": 20.0}, "CCSD(T) against ωB97M-V": {"on_each_member's_sign": {"agree": 3, "disagree": 0}, "on_each_pair's_order": {"agree": 3, "disagree": 0}, "mean_difference": -0.13, "mean_absolute_difference_as_percent_of_the_mean_size": 27.1, "mean_absolute_difference_in_changes_between_members_as_percent_of_their_mean_size": 10.0}}}, {"quantity": "the threshold at 0 K of dissociative ionisation, in eV", "methods_and_checks": ["A threshold is the least energy that an electron has to bring for the parts at rest, with no barrier or resonance calculated, and a negative one means that the step gives out energy. Single points in PySCF, in a triple-zeta basis with diffuse functions (quadruple zeta for CCSD(T)), on ωB97X-D3(BJ) structures, with a shared spin–orbit shift and, unless the value is vertical, zero-point energy. A member may never have been made. Each ion has the lowest form that any start reached. Other isomers weren't searched for, and may lie lower. The check that follows covers only the members that are marked as within it. On 16 measured thresholds of dissociative ionisation (of halomethanes, three hydrides and three carbonyls), ωB97M-V is off by a mean of 0.25 eV (2.1%), which passes the limit of 3% that was set beforehand, as do its trends."], "members": [{"member": "e⁻ + PHBr → PH⁺ + Br + 2 e⁻ (X = H)", "ωB97M-V": 12.69, "PBE0-D3(BJ)": 13.07, "r²SCAN-D4": 13.22, "B2GP-PLYP-D3(BJ)": 12.73, "CCSD(T)": 12.76}, {"member": "e⁻ + PBr2 → PBr⁺ + Br + 2 e⁻ (X = Br)", "ωB97M-V": 11.52, "PBE0-D3(BJ)": 11.81, "r²SCAN-D4": 11.86, "B2GP-PLYP-D3(BJ)": 11.57, "CCSD(T)": 11.54}], "agreement": {"margin": 0.05, "all methods": {"on_each_member's_sign": {"agree": 2, "disagree": 0}, "on_each_pair's_order": {"agree": 1, "disagree": 0}}, "PBE0-D3(BJ) against ωB97M-V": {"on_each_member's_sign": {"agree": 2, "disagree": 0}, "on_each_pair's_order": {"agree": 1, "disagree": 0}, "mean_difference": 0.335, "mean_absolute_difference_as_percent_of_the_mean_size": 2.8, "mean_absolute_difference_in_changes_between_members_as_percent_of_their_mean_size": 7.7}, "r²SCAN-D4 against ωB97M-V": {"on_each_member's_sign": {"agree": 2, "disagree": 0}, "on_each_pair's_order": {"agree": 1, "disagree": 0}, "mean_difference": 0.435, "mean_absolute_difference_as_percent_of_the_mean_size": 3.6, "mean_absolute_difference_in_changes_between_members_as_percent_of_their_mean_size": 16.2}, "B2GP-PLYP-D3(BJ) against ωB97M-V": {"on_each_member's_sign": {"agree": 2, "disagree": 0}, "on_each_pair's_order": {"agree": 1, "disagree": 0}, "mean_difference": 0.045, "mean_absolute_difference_as_percent_of_the_mean_size": 0.4, "mean_absolute_difference_in_changes_between_members_as_percent_of_their_mean_size": 0.9}, "CCSD(T) against ωB97M-V": {"on_each_member's_sign": {"agree": 2, "disagree": 0}, "on_each_pair's_order": {"agree": 1, "disagree": 0}, "mean_difference": 0.045, "mean_absolute_difference_as_percent_of_the_mean_size": 0.4, "mean_absolute_difference_in_changes_between_members_as_percent_of_their_mean_size": 4.3}}}, {"quantity": "the threshold at 0 K of dissociative attachment, with the electron on what remains, in eV", "methods_and_checks": ["A threshold is the least energy that an electron has to bring for the parts at rest, with no barrier or resonance calculated, and a negative one means that the step gives out energy. Single points in PySCF, in a triple-zeta basis with diffuse functions (quadruple zeta for CCSD(T)), on ωB97X-D3(BJ) structures, with a shared spin–orbit shift and, unless the value is vertical, zero-point energy. A member may never have been made. Each ion has the lowest form that any start reached. Other isomers weren't searched for, and may lie lower. Thresholds of attachment aren't checked against measurements."], "members": [{"member": "e⁻ + PHBr → PH⁻ + Br (X = H)", "ωB97M-V": 1.71, "PBE0-D3(BJ)": 1.86, "r²SCAN-D4": 1.85, "B2GP-PLYP-D3(BJ)": 1.77, "CCSD(T)": 1.67}, {"member": "e⁻ + PBr2 → PBr⁻ + Br (X = Br)", "ωB97M-V": 1.36, "PBE0-D3(BJ)": 1.55, "r²SCAN-D4": 1.6, "B2GP-PLYP-D3(BJ)": 1.43, "CCSD(T)": 1.3}], "agreement": {"margin": 0.05, "all methods": {"on_each_member's_sign": {"agree": 2, "disagree": 0}, "on_each_pair's_order": {"agree": 1, "disagree": 0}}, "PBE0-D3(BJ) against ωB97M-V": {"on_each_member's_sign": {"agree": 2, "disagree": 0}, "on_each_pair's_order": {"agree": 1, "disagree": 0}, "mean_difference": 0.17, "mean_absolute_difference_as_percent_of_the_mean_size": 11.1, "mean_absolute_difference_in_changes_between_members_as_percent_of_their_mean_size": 11.4}, "r²SCAN-D4 against ωB97M-V": {"on_each_member's_sign": {"agree": 2, "disagree": 0}, "on_each_pair's_order": {"agree": 1, "disagree": 0}, "mean_difference": 0.19, "mean_absolute_difference_as_percent_of_the_mean_size": 12.4, "mean_absolute_difference_in_changes_between_members_as_percent_of_their_mean_size": 28.6}, "B2GP-PLYP-D3(BJ) against ωB97M-V": {"on_each_member's_sign": {"agree": 2, "disagree": 0}, "on_each_pair's_order": {"agree": 1, "disagree": 0}, "mean_difference": 0.065, "mean_absolute_difference_as_percent_of_the_mean_size": 4.2, "mean_absolute_difference_in_changes_between_members_as_percent_of_their_mean_size": 2.9}, "CCSD(T) against ωB97M-V": {"on_each_member's_sign": {"agree": 2, "disagree": 0}, "on_each_pair's_order": {"agree": 1, "disagree": 0}, "mean_difference": -0.05, "mean_absolute_difference_as_percent_of_the_mean_size": 3.3, "mean_absolute_difference_in_changes_between_members_as_percent_of_their_mean_size": 5.7}}}]}